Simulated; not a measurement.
{"formula": "C10H10Cl2N2O2", "space_group": "P2_1", "property": "refractive index and optical absorption", "method": {"name": "r²SCAN+rVV10 by independent particles, moved to HSE06's gap, without excitons, local fields, phonons or spin–orbit coupling", "program": "dft", "known_error": "In our tests on three crystals of molecules or rare-gas atoms the refractive index was 6 to 9% too high, partly because their relaxed cells are denser than the measured ones."}, "notes": ["Local fields, which are strong in a molecule or a molecular ion, would lower the index most along its bonds, and can halve the birefringence, though they hardly changed a carbonate's.", "The onsets rest on HSE06's gap, which is too narrow in such crystals, and leave out excitons, which lower a real edge and so take back much of that error, or reverse it. In our two tests, that gap lay 0.3 and 0.4 eV above the measured edge of absorption.", "Coordinates of k are in the reciprocal axes of the conventional cell.", "The remaining notes are on the crystal's structure and ground state.", "In a crystal of molecules, the gap in r²SCAN+rVV10 was typically 35 to 45% narrower than by G₀W₀ in our tests."], "caution": "Some of these results are doubtful; see the notes after them.", "structure": {"cell": {"a": 4.441, "b": 9.26, "c": 13.35, "beta": 91.49}, "sites": [["C", "2a", 0.0031, 0, 0.2229], ["C", "2a", 0.0278, 0.0266, 0.7811], ["C", "2a", 0.0257, 0.0194, 0.3347], ["C", "2a", 0.0574, 0.0796, 0.684], ["C", "2a", 0.103, 0.5156, 0.3945], ["C", "2a", 0.1672, 0.4122, 0.2004], ["C", "2a", 0.2207, 0.8509, 0.1014], ["C", "2a", 0.2921, 0.3996, 0.3759], ["C", "2a", 0.3284, 0.3488, 0.2791], ["C", "2a", 0.4424, 0.7372, 0.0824], ["H", "2a", 0.0389, 0.4206, 0.6269], ["H", "2a", 0.057, 0.0984, 0.1819], ["H", "2a", 0.077, 0.5546, 0.4702], ["H", "2a", 0.1249, 0.6062, 0.643], ["H", "2a", 0.1755, 0.0361, 0.9308], ["H", "2a", 0.2102, 0.168, 0.6702], ["H", "2a", 0.1902, 0.373, 0.1245], ["H", "2a", 0.2198, 0.4628, 0.8018], ["H", "2a", 0.2541, 0.0482, 0.3594], ["H", "2a", 0.482, 0.2606, 0.2651], ["O", "2a", 0.0544, 0.9024, 0.0367], ["O", "2a", 0.2209, 0.8897, 0.1974], ["N", "2a", 0.1916, 0.0846, 0.8621], ["N", "2a", 0.3871, 0.1874, 0.8469], ["Cl", "2a", 0.4444, 0.6723, 0.9601], ["Cl", "2a", 0.4824, 0.3152, 0.4754]], "relaxed_in": "r²SCAN+rVV10", "starting_structure": "a measured one from the Crystallography Open Database"}, "values": {"refractive_index_at_long_wavelengths": 1.84, "electronic_permittivity": 3.38, "refractive_index_at_589_nm": 1.95, "refractive_index_at_589_nm_by_polarisation": {"at 42° from a": 1.72, "along b": 1.88, "at 43° from c": 2.23}, "birefringence_at_long_wavelengths": 0.36, "birefringence_at_589_nm": 0.504, "abbe_number": 7.0, "onset_of_direct_absorption_at_1_per_μm_eV": 3.13, "onset_above_band_gap_eV": 0.0, "onset_of_direct_absorption_at_10_per_μm_eV": 3.13, "direct_absorption_at_589_nm_per_μm": 0, "efficiency_of_an_ideal_solar_cell_0.5_μm_thick_by_direct_absorption_percent": 3.1}, "ground_state": {"method": "r²SCAN+rVV10", "program": "dft", "energy_above_hull_meV_per_atom": 334, "magnetic_order": "none"}, "notes_on_the_results": {"notes": ["Every transition is moved up by 0.72 eV, which makes the least direct gap 3.13 eV, as in HSE06. That is also its band gap.", "The transition across r²SCAN+rVV10's least direct gap, at a point near k = (0.5, 0.29, −0.25), is allowed: its Kane energy 2|p|²/m is 1.36 eV, as a mean over polarisations. That is summed over the 2 transitions within about 0.03 eV of the lowest. Another strong transition lies only 0.05 eV higher, and isn't counted.", "Some polarisation reaches 1 per μm at 3.13 eV, but from 3.94 to 4.32 eV none does, and only at 4.61 eV do they all. The first polarisation lies at 29° from a and the last nearly perpendicular to the ab plane, 53° apart. In between, the strongest absorption falls back to 0.00 per μm, at 3.94 eV.", "Up to 10 eV, the mean ε₂, smoothed by 0.1 eV, has 7 peaks, of which the lowest in energy and the most prominent are 3.9 at 3.3 eV, 4.7 at 3.6 eV, 2.6 at 6.1 eV and 2.5 at 6.7 eV.", "Sunlight (AM1.5G) offers 1.2 mA/cm² above the band gap of 3.13 eV, of which a film 500 nm thick on a mirror, with no reflection at its front, absorbs 1.2. With only the radiative loss of a perfect absorber with that gap, a film's efficiency would be 3.1%.", "A weaker band lies below the main absorption, and the onset at 1 per μm may be either's."]}, "run_times": {"this_property": ["HSE06 single point with band energies (52 atoms, 20 k-points, bands at 8 k-points): 1.7 min on 32 vCPUs (Intel Xeon).", "r²SCAN+rVV10 single point with independent-particle optics (52 atoms, 42 k-points, 216 bands, k·p interpolation between the k-points): 82 s on 16 vCPUs (Intel Xeon).", "r²SCAN+rVV10 single point with independent-particle optics (52 atoms, 42 k-points, 1 k-point for the optics, 69 empty bands): 67 s on 16 vCPUs (Intel Xeon).", "Together these used 94 vCPU-minutes."]}}